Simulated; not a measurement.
{"formula": "SrZrGeO5", "space_group": "C2/c", "property": "phonon spectrum", "method": {"name": "harmonic phonons by finite displacements in r²SCAN", "program": "The DFT code for the forces and phonopy 4.13 for the interpolation, with our own scripts for the force constants and sums", "known_error": "In our tests of r²SCAN on insulators without moments, the highest optical frequency at Γ, without any longitudinal shift, was typically 1.3% from the measured one (91 crystals) and the entropy at 298 K 1.2% (62), with nine in ten within about 6 and 4%, but one soft polar mode was 30% too low."}, "notes": ["The force constants are from frozen waves at 6 distinct wavevectors, on a superlattice that is at least 11 Å across.", "The LO–TO splitting is from Born charges and ε∞ found by perturbation theory with r²SCAN.", "The sums over the modes are given whether or not the crystal survives to each temperature, and leave out anharmonicity and thermal expansion.", "An instability between the calculated wavevectors could be missed, as could a weak one to a uniform strain.", "The Debye temperature is that of a Debye spectrum with the same mean frequency, and can lie far from the usual one, which rests on the sound waves.", "The dispersion's lines are in the reciprocal axes of the conventional cell, and run from Γ up to the wave that doubles the primitive cell. A point with * is interpolated, which is least sure for the lowest branches, and can make a real mode imaginary. At ζ = 0 the longitudinal modes have their shift for that direction.", "Wavevectors q are in the reciprocal axes of the conventional cell. After ≡ comes the shortest equivalent one.", "The remaining notes are on the crystal's structure and ground state.", "The gap in r²SCAN is typically 20 to 30% too narrow, by our tests."], "values": {"has_imaginary_modes": false, "highest_frequency_cm-1": 859, "optical_frequencies_at_gamma_cm-1": [51, 52, 94, 125, 126, 136, 145, 146, 165, 179, 194, 195, 205, 208, 221, 238, 254, 255, 259, 259, 270, 277, 309, 323, 348, 358, 385, 388, 399, 414, 421, 422, 447, 484, 485, 512, 673, 689, 694, 702, 714, 720, 792, 816, 856], "frequencies_at_zone_boundary_cm-1": {"q = (1/2, 1/2, 0)": [35, 63, 66, 78, 103, 113, 126, 130, 145, 151, 152, 166, 174, 177, 193, 201, 203, 214, 225, 240, 240, 272, 274, 291, 303, 310, 327, 332, 364, 388, 401, 409, 409, 427, 429, 465, 482, 511, 516, 682, 694, 709, 710, 712, 786, 802, 813, 858], "q = (1/2, 1/2, 1/2)": [40, 54, 91, 98, 99, 107, 120, 132, 136, 153, 159, 165, 180, 198, 203, 211, 213, 220, 228, 243, 247, 270, 273, 291, 293, 305, 329, 333, 363, 375, 400, 402, 411, 426, 431, 434, 483, 497, 645, 666, 687, 699, 715, 725, 775, 792, 830, 853], "q = (1, 0, 0) ≡ (0, 1, 0)": [43, 44, 65, 98, 110, 114, 124, 126, 128, 153, 167, 177, 180, 186, 198, 207, 211, 220, 223, 240, 243, 255, 267, 293, 306, 310, 317, 326, 381, 385, 390, 410, 414, 433, 437, 449, 492, 507, 511, 680, 693, 705, 716, 723, 788, 798, 828, 845], "q = (0, 0, 1/2)": [50, 50, 71, 71, 97, 97, 111, 111, 147, 147, 179, 179, 189, 189, 193, 193, 224, 224, 237, 237, 259, 259, 276, 276, 299, 299, 351, 351, 370, 370, 391, 391, 412, 412, 439, 439, 481, 481, 667, 667, 685, 685, 714, 714, 798, 798, 846, 846], "q = (1, 0, 1/2) ≡ (0, 1, 1/2)": [56, 56, 96, 96, 106, 106, 139, 139, 152, 152, 166, 166, 171, 171, 209, 209, 221, 221, 232, 232, 255, 255, 288, 288, 296, 296, 337, 337, 378, 378, 401, 401, 410, 410, 433, 433, 487, 487, 646, 646, 705, 705, 714, 714, 792, 792, 836, 836]}, "dispersion_cm-1": {"(ζ, 0, 0)": {"ζ = 0": [0, 0, 0, 51, 55, 94, 126, 126, 136, 145, 161, 173, 179, 195, 195, 205, 208, 225, 238, 255, 259, 259, 270, 271, 309, 323, 348, 349, 366, 385, 388, 399, 414, 422, 447, 467, 484, 485, 512, 689, 694, 702, 702, 720, 792, 806, 816, 856], "ζ = 1/2*": [43, 56, 73, 73, 87, 123, 136, 137, 141, 141, 156, 166, 179, 186, 188, 202, 203, 218, 227, 235, 262, 263, 269, 286, 302, 307, 316, 344, 372, 389, 391, 400, 416, 419, 435, 457, 498, 505, 510, 684, 697, 706, 708, 716, 789, 797, 816, 855], "ζ = 1": [43, 44, 65, 98, 110, 114, 124, 126, 128, 153, 167, 177, 180, 186, 198, 207, 211, 220, 223, 240, 243, 255, 267, 293, 306, 310, 317, 326, 381, 385, 390, 410, 414, 433, 437, 449, 492, 507, 511, 680, 693, 705, 716, 723, 788, 798, 828, 845]}, "(0, ζ, 0)": {"ζ = 0": [0, 0, 0, 51, 52, 94, 125, 126, 136, 145, 146, 165, 179, 193, 195, 205, 208, 221, 244, 254, 255, 259, 268, 277, 302, 309, 323, 358, 374, 385, 399, 414, 421, 422, 443, 447, 485, 512, 518, 673, 689, 702, 714, 720, 790, 809, 816, 856], "ζ = 1/2*": [25, 44, 59, 71, 96, 123, 123, 128, 139, 143, 152, 158, 168, 184, 192, 197, 207, 225, 226, 242, 259, 271, 273, 285, 297, 309, 326, 351, 364, 384, 396, 404, 408, 436, 449, 454, 481, 512, 516, 676, 690, 703, 716, 719, 787, 803, 826, 851], "ζ = 1": [43, 44, 65, 98, 110, 114, 124, 126, 128, 153, 167, 177, 180, 186, 198, 207, 211, 220, 223, 240, 243, 255, 267, 293, 306, 310, 317, 326, 381, 385, 390, 410, 414, 433, 437, 449, 492, 507, 511, 680, 693, 705, 716, 723, 788, 798, 828, 845]}, "(0, 0, ζ)": {"ζ = 0": [0, 0, 0, 51, 60, 94, 126, 127, 136, 145, 147, 174, 179, 194, 195, 205, 208, 237, 238, 255, 259, 259, 270, 272, 290, 309, 323, 348, 385, 388, 390, 399, 414, 422, 424, 447, 484, 485, 639, 675, 689, 694, 702, 720, 792, 816, 820, 856], "ζ = 1/4*": [32, 43, 57, 57, 76, 100, 112, 119, 147, 148, 158, 177, 180, 191, 193, 205, 212, 231, 233, 253, 256, 265, 268, 277, 292, 306, 333, 349, 380, 383, 388, 397, 411, 417, 430, 447, 480, 484, 648, 678, 682, 690, 708, 718, 794, 805, 833, 854], "ζ = 1/2": [50, 50, 71, 71, 97, 97, 111, 111, 147, 147, 179, 179, 189, 189, 193, 193, 224, 224, 237, 237, 259, 259, 276, 276, 299, 299, 351, 351, 370, 370, 391, 391, 412, 412, 439, 439, 481, 481, 667, 667, 685, 685, 714, 714, 798, 798, 846, 846]}}, "density_of_states": {"bin_width_cm-1": 50, "percent_of_modes": [2, 7, 11, 11, 10, 9, 7, 7, 9, 4, 2, 1, 1, 5, 6, 4, 3, 1]}, "mean_frequency_cm-1": 353, "mean_frequency_by_element_cm-1": {"Sr": 127, "Zr": 225, "Ge": 300, "O": 434}, "debye_temperature_of_the_mean_frequency_K": 677, "widest_gap_cm-1": 47, "branch_groups": [{"branches": 36, "range_cm-1": [0, 465], "kinetic_energy_percent": {"O": 54, "Sr": 17, "Zr": 16, "Ge": 14}}, {"branches": 8, "range_cm-1": [472, 728], "kinetic_energy_percent": {"O": 86}}, {"branches": 4, "range_cm-1": [775, 859], "kinetic_energy_percent": {"O": 94}}], "zero_point_energy_meV_per_atom": 65.6, "vibrational_free_energy_meV_per_atom": {"50 K": 65, "100 K": 63, "200 K": 53, "298 K": 35, "600 K": -57, "1000 K": -234}, "vibrational_entropy_J_per_K_mol_atoms": {"50 K": 1.8, "100 K": 5.9, "200 K": 14.2, "298 K": 21.2, "600 K": 36.1, "1000 K": 48.3}, "isochoric_heat_capacity_J_per_K_mol_atoms": {"50 K": 3.5, "100 K": 8.7, "200 K": 15.5, "298 K": 19.1, "600 K": 23.1, "1000 K": 24.2}, "isochoric_specific_heat_at_298_K_J_per_g_K": 0.462, "mean_on_site_force_constant_N_per_m": {"Sr": 115, "Zr": 359, "Ge": 569, "O": 225}, "rms_displacement_along_one_axis_at_298_K_Å": {"Sr": 0.122, "Zr": 0.069, "Ge": 0.067, "O": 0.094}, "rms_displacement_along_one_axis_at_0_K_Å": {"Sr": 0.047, "Zr": 0.034, "Ge": 0.035, "O": 0.059}, "rms_displacement_by_axis_at_298_K_Å": {"Sr": {"a": 0.12, "b": 0.071, "c": 0.18}, "Zr": {"a": 0.07, "b": 0.072, "c": 0.065}, "Ge": {"a": 0.065, "b": 0.063, "c": 0.074}, "O": {"a": 0.099, "b": 0.085, "c": 0.1}}}, "structure": {"cell": {"a": 6.985, "b": 9.364, "c": 7.526, "beta": 113.27}, "sites": [["Sr", "4e", 0, 0.3311, 0.25], ["Zr", "4a", 0, 0, 0], ["Ge", "4e", 0, 0.6822, 0.25], ["O", "4e", 0, 0.0754, 0.25], ["O", "8f", 0.1017, 0.2104, 0.6155], ["O", "8f", 0.184, 0.4344, 0.9128]], "relaxed_in": "r²SCAN", "starting_structure": "a calculated one from the Alexandria database"}, "ground_state": {"method": "r²SCAN", "program": "dft", "energy_above_hull_meV_per_atom": 0, "magnetic_order": "none"}, "notes_on_the_results": {"notes": ["The optical frequencies at Γ are without the shift of the longitudinal modes, which takes none above the highest.", "The zone's boundary is listed only where a wave doubles the cell. The softest mode there has 81% of its kinetic energy on Sr, and moves the atoms mostly along c. Sr moves furthest."]}, "run_times": {"this_property": ["r²SCAN single point, 31 runs (16 atoms, 4×4×4 k-mesh): 16 to 25 s each on 4 vCPUs (AMD EPYC), summing to 10 min.", "r²SCAN single point, 92 runs (32 atoms, 32 k-points): 11 to 22 s each on 16 vCPUs (AMD EPYC), summing to 25 min.", "r²SCAN DFPT permittivity and Born charges with their ground state (16 atoms, 45 k-points, further k-points of its own for the field's response): 20 s on 16 vCPUs (AMD EPYC).", "phonopy, phonon spectrum and thermal properties from given force constants (16 atoms): 4 s on 4 vCPUs (AMD EPYC).", "phonopy, phonon density of states from given force constants (16 atoms): 2 s on 4 vCPUs (AMD EPYC).", "phonopy, phonon dispersion from given force constants (16 atoms): 1 s on 4 vCPUs (AMD EPYC).", "Together these used 7.3 vCPU-hours."]}}